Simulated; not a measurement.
{"formula": "PuPd3", "space_group": "Pm-3m", "property": "orbital make-up of the electronic states", "method": {"name": "r²SCAN, with Löwdin's projections of the states", "program": "our DFT code", "known_error": "In our tests on 61 crystals, our DFT code and VASP agreed within 0.05 eV on a centre and 1 point on a share nine times in ten, but another choice of orbitals often changes a share by 10 to 60% of itself, and typically moves a centre by 0.1 eV, or by 0.3 for an early metal's d and 0.7 for a metal's p."}, "notes": ["Our DFT code projects the states on free atoms' orbitals, made orthogonal by Löwdin's method, and our own script averages over energy, so counts and shares are approximate.", "A shell's centre is the mean energy of the middle 80% of its filled states, over all its element's atoms, and its marks are the means around their 10% and 90% points. Its count includes its share of the bonds, so a formally empty shell has one too.", "Energies are from the Fermi level, and states are counted down to −12 eV, or −17 for Pu 6d. A shell may have gaps between its marks, so its centre is a mean and needn't be a level. Weight in a distant band can pull a mark far out, and the centre too.", "In reality the 5f states of Pu are much changed by spin–orbit coupling and by correlation, which are left out, so their figures are only a rough guide.", "Densities of states are of both spins, and are converged to about 5%, except beside narrow peaks and in dips. Those at the Fermi level are averaged over about 0.1 eV, so beside a steep edge they take in its tail.", "The rest of the states lies in shells that aren't named, such as most elements' outer s, or in no orbital, as between the atoms. Most metals' empty p shells aren't projected on, so their neighbours' counts and shares take in part of that weight.", "The d shell of Pu is wide enough to take in part of the neighbours' states, so its weight in the filled states and at the Fermi level can be too high.", "The remaining notes are on the crystal's structure and ground state.", "A partly filled 5f shell has several states in r²SCAN, and a calculation can end in one that is up to 0.1 eV per atom above the lowest, with another gap and another ranking of the magnetic orders. In our tests, r²SCAN's volumes for metals with moments on plutonium ran from 6% too small to 10% too large.", "The ground state's moments on plutonium are the spins alone, without the orbital moments that spin–orbit coupling brings. The real moments on plutonium, and their order, may be quite different, and in many such metals they vanish.", "DFT can miss strong correlation in the 5f bands of plutonium, so the real states at the Fermi level may be quite different.", "r²SCAN can give a metal moments that are too large, or that the real one lacks, and can choose the wrong order."], "caution": "The crystal's structure or ground state is in some doubt; see the notes after the results.", "structure": {"cell": {"a": 4.137}, "sites": [["Pu", "1a", 0, 0, 0], ["Pd", "3c", 0, 0.5, 0.5]], "relaxed_in": "r²SCAN", "starting_structure": "a measured one from the Crystallography Open Database"}, "values": {"filled_shells": {"Pu 6d": {"electrons_per_atom": 2.4, "centre_eV": -3.13, "lower_mark_eV": -4.7, "upper_mark_eV": -0.7}, "Pu 5f": {"electrons_per_atom": 5.2, "centre_eV": -0.98, "lower_mark_eV": -2.7, "upper_mark_eV": -0.2}, "Pd 4d": {"electrons_per_atom": 9.2, "centre_eV": -2.93, "lower_mark_eV": -4.4, "upper_mark_eV": -1.3}}, "states_at_the_fermi_level_per_eV_per_atom": 0.79, "mean_states_per_eV_per_atom_in_ranges_from_the_fermi_level": {"−1.5 to 0 eV": 1.39, "−0.3 to 0 eV": 1.08, "0 to 0.3 eV": 0.33, "0 to 1.5 eV": 0.48}, "shares_at_the_fermi_level_percent": {"Pu 5f": 65, "Pd 4d": 15, "Pu 6d": 10, "the rest": 10}, "states_at_the_fermi_level_per_eV_per_atom_of_its_element": {"Pu 6d": 0.3, "Pu 5f": 2.04, "Pd 4d": 0.16}}, "ground_state": {"method": "r²SCAN", "program": "our DFT code", "energy_above_hull_meV_per_atom": 0, "magnetic_order": "antiferromagnetic"}, "notes_on_the_results": {"notes": ["Within 1.5 eV of the Fermi level the density of states, per eV and atom and averaged over about 0.1 eV, is highest (2.06) at −1.00 eV. It stays above half of that from −1.43 to −0.38 eV. Within 1.5 eV of the Fermi level it is lowest (0.061) at the upper end of that range.", "The remaining notes are on the crystal's structure and ground state.", "Learned potentials relaxed some other structures of this formula and put them higher, and DFT didn't calculate them, so one may still be lower.", "Spin–orbit coupling takes the ground state's density of states at the Fermi level from 0.79 to 1.34 per eV per atom. So large a change may come from a sharp peak, and is then unreliable."]}, "run_times": {"this_property": ["Our DFT code, r²SCAN single point with density of states (8 atoms, 405 k-points, 2,048-point k-mesh for the density of states, spin-polarised): 24 s on 16 vCPUs (AMD EPYC)."]}}